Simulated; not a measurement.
{"material": "amorphous Ge₃₄Si₂₃Se₄₃", "nominal_atomic_percent": {"Ge": 34.0, "Se": 43.0, "Si": 23.0}, "how_its_cells_were_made": "A learned potential (a NEP) cooled 6 melts of about 100 atoms (starting temperature 1200 K) at 0.7 K/ps, under 0.3 GPa, and another, PET-MAD, annealed them. VASP, in r²SCAN+rVV10 without spin, then relaxed each glass's atoms and volume at 0 K. The melts were cooled under a load, which was chosen to bring six trial glasses near their measured densities. So fast a quench leaves more disorder than a real glass has, and the composition may really crystallise or unmix.", "cell": "Number 6 of 6. One cell's values scatter about the glass's.", "atoms_in_the_cell": {"Ge": 34, "Se": 43, "Si": 23}, "structure": {"method": "A learned potential's quench, last relaxed in r²SCAN+rVV10 by our DFT code.", "cubic_cell_side_angstrom": 13.858, "positions_angstrom": {"Ge": [[9.94, 13.51, 13.79], [9.67, 6.45, 2.44], [13.51, 10.66, 5.2], [10.16, 8.61, 1.33], [12.3, 13.84, 0.68], [12.06, 11.69, 8.78], [11.83, 5.62, 3.21], [0.67, 11.3, 3.0], [7.97, 9.75, 0.86], [10.04, 3.76, 6.81], [5.21, 1.47, 9.18], [11.83, 8.91, 5.2], [10.81, 5.27, 8.75], [7.91, 4.94, 6.01], [10.1, 11.97, 3.33], [11.67, 7.76, 13.22], [6.79, 6.9, 9.97], [8.14, 9.07, 5.28], [9.92, 4.71, 11.08], [10.47, 3.51, 13.33], [0.86, 2.08, 7.0], [12.07, 2.46, 1.1], [2.94, 3.64, 13.39], [11.45, 3.79, 4.72], [13.58, 12.69, 12.76], [8.5, 12.12, 1.44], [13.33, 4.62, 1.57], [12.44, 12.7, 2.79], [7.57, 6.55, 13.46], [1.62, 9.49, 6.06], [10.03, 9.56, 3.68], [12.11, 10.59, 12.54], [6.42, 4.6, 12.17], [8.01, 6.79, 4.26]], "Se": [[8.83, 1.59, 13.11], [9.52, 6.98, 11.86], [8.81, 4.69, 0.94], [13.82, 9.3, 1.56], [7.86, 3.68, 10.47], [13.35, 10.13, 10.2], [6.5, 0.26, 10.77], [5.78, 9.05, 9.47], [3.04, 0.4, 9.28], [2.72, 8.61, 4.12], [2.67, 5.97, 13.8], [6.24, 10.18, 4.22], [6.57, 13.4, 2.03], [6.15, 6.73, 2.69], [3.7, 1.31, 4.35], [6.72, 3.32, 4.67], [9.45, 7.12, 7.92], [1.03, 13.5, 6.5], [13.61, 2.56, 4.6], [10.51, 2.08, 3.08], [1.71, 2.77, 11.57], [12.75, 6.25, 9.85], [0.19, 5.91, 6.29], [6.12, 0.72, 7.12], [4.6, 5.3, 10.63], [9.61, 0.77, 9.39], [2.52, 7.26, 9.03], [2.97, 12.93, 1.07], [12.66, 5.39, 13.29], [3.47, 10.43, 7.2], [5.66, 3.14, 1.74], [9.16, 13.03, 5.29], [3.32, 10.97, 11.77], [13.04, 0.59, 11.16], [10.09, 11.99, 11.74], [1.98, 2.35, 1.3], [2.9, 4.94, 3.71], [10.02, 10.62, 8.21], [7.02, 9.96, 12.48], [12.73, 2.51, 8.46], [5.13, 6.99, 6.38], [4.23, 9.32, 1.08], [3.64, 3.65, 7.11]], "Si": [[5.07, 0.75, 12.47], [5.15, 12.93, 0.29], [13.16, 7.09, 4.5], [6.16, 9.0, 2.3], [1.62, 5.73, 1.97], [0.94, 7.79, 2.97], [6.46, 5.71, 7.8], [10.83, 1.62, 7.64], [11.15, 13.82, 6.05], [12.18, 0.77, 4.15], [3.59, 2.97, 2.76], [5.2, 2.89, 13.38], [11.27, 13.35, 10.29], [12.94, 12.4, 6.69], [12.9, 8.26, 8.78], [4.24, 8.42, 7.97], [2.89, 0.77, 11.52], [5.23, 3.94, 8.79], [0.93, 7.75, 7.5], [2.17, 12.74, 12.78], [11.01, 8.72, 7.46], [5.08, 2.34, 5.89], [5.04, 10.74, 13.33]]}}, "density": {"method": "The volume that VASP's r²SCAN+rVV10 gave after the learned potential's quench.", "known_error": "It was about 4% under the measured density in 32 chalcogenide glasses and films.", "g_per_cm3": 4.06}, "thermal_conductivity": {"method": "Calculated by the harmonic theory of Allen and Feldman, in r²SCAN+rVV10 without spin, by our plane-wave PAW DFT code. That relaxed the cell's atoms again at its volume, to 0.003 eV/Å, and found its force constants by perturbation theory, at 300 eV and Γ. They were interpolated to 4×4×4 wavevectors, with the long-ranged forces of the Born charges. A mode's diffusivity sums its couplings to the others by the heat flux, and we gave that sum's delta function a Gaussian's standard deviation of 0.52 meV, which is four spacings of the lower half of the modes. The modes have Bose–Einstein statistics, and the structure is frozen at every temperature. Anharmonicity, the long free paths of sound waves, any electrons' heat and a film's interfaces are left out.", "known_error": "It usually reads low, and it failed its check on changes. For about 35 chalcogenide glasses and films at room temperature, it gave a median of about 0.75 of the measured value, and 0.6 to 1.15 for eight in ten. Most bulk selenides read about 0.7, as did Ge₂Sb₂Te₅, the best-measured film, while one laboratory's films and two Te-rich glasses mostly read high. It followed the changes among bulk Ge–Ga–Se glasses, but among like tellurides it did worse than assuming none. Other temperatures are unchecked, and many such glasses soften or crystallise below 600 K.", "at_300_k_w_per_m_k": 0.197, "along_x_y_and_z_at_300_k_w_per_m_k": [0.161, 0.214, 0.216], "by_temperature_w_per_m_k": {"100 K": 0.169, "150 K": 0.184, "200 K": 0.191, "250 K": 0.195, "300 K": 0.197, "400 K": 0.199, "500 K": 0.2, "600 K": 0.201}}, "dielectric_response": {"method": "Perturbation theory in r²SCAN+rVV10 by our DFT code, on one shifted k-point, with the ions' part from the harmonic modes at Γ. One soft mode can dominate that part in a cell.", "known_error": "These weren't checked against measurements, and defect levels in a quenched cell's gap can inflate them. In 99 chalcogenide cells the electronic constant was a median 6% above that of a method in VASP, and the static one 9%. In this cell, the program warned that the k-points may be too few for this response.", "electronic_dielectric_constant": 9.58, "static_dielectric_constant": 13.1, "mean_born_charges_e": {"Ge": 1.02, "Se": -1.61, "Si": 1.49}}, "run_times": ["r²SCAN+rVV10 relaxation, perturbation theory with a field and Allen–Feldman sums in our DFT code (100 atoms): 854 s on 16 vCPUs (AMD EPYC)."]}